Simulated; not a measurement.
{"formula": "C24H22CuN4O8", "space_group": "P-1", "property": "orbital make-up of the electronic states", "method": {"name": "r²SCAN+rVV10, with Löwdin's projections of the states", "program": "our DFT code", "known_error": "In our tests on 61 crystals, our DFT code and VASP agreed within 0.05 eV on a centre and 1 point on a share nine times in ten, but another choice of orbitals often changes a share by 10 to 60% of itself, and typically moves a centre by 0.1 eV, or by 0.3 for an early metal's d and 0.7 for a metal's p."}, "notes": ["Our DFT code projects the states on free atoms' orbitals, made orthogonal by Löwdin's method, and our own script averages over energy, so counts and shares are approximate.", "A shell's centre is the mean energy of the middle 80% of its filled states, over all its element's atoms, and its marks are the means around their 10% and 90% points. Its count includes its share of the bonds, so a formally empty shell has one too.", "Energies are from the valence-band top, and states are counted down to −12 eV. A shell may have gaps between its marks, so its centre is a mean and needn't be a level. Weight in a distant band can pull a mark far out, and the centre too.", "The shares of the highest filled and the lowest empty state are means over any states that are degenerate with them. Those within 0.3 eV can differ, since a flatter band nearby can outweigh that state.", "The rest of the states lies in shells that aren't named, such as most elements' outer s, or in no orbital, as between the atoms. Most metals' empty p shells aren't projected on, so their neighbours' counts and shares take in part of that weight.", "The remaining notes are on the crystal's structure and ground state.", "r²SCAN binds monovalent Cu in oxides too weakly against divalent Cu and the metal, by about 0.1 eV for each Cu atom in our test against measurement. So it makes Cu₂O unstable against CuO and Cu, though the real one is stable.", "Without a U, the gap in r²SCAN+rVV10 of a compound with moments on an open d shell can be several times too narrow.", "r²SCAN+rVV10 can choose the wrong magnetic order, or give one to a crystal that really has none."], "caution": "Some of these results are doubtful; see the notes after them.", "values": {"filled_shells": {"N 2p": {"electrons_per_atom": 3.6, "centre_eV": -5.72, "lower_mark_eV": -10.6, "upper_mark_eV": -2.1}, "H 1s": {"electrons_per_atom": 0.6, "centre_eV": -6.31, "lower_mark_eV": -10.5, "upper_mark_eV": -3.6}, "Cu 3d": {"electrons_per_atom": 9.3, "centre_eV": -2.26, "lower_mark_eV": -4.5, "upper_mark_eV": -1.0}, "C 2p": {"electrons_per_atom": 2.7, "centre_eV": -5.26, "lower_mark_eV": -9.8, "upper_mark_eV": -1.2}, "O 2p": {"electrons_per_atom": 4.7, "centre_eV": -4.05, "lower_mark_eV": -8.3, "upper_mark_eV": -1.3}}, "shares_within_0.3_eV_of_the_valence_band_top_percent": {"Cu 3d": 34, "O 2p": 32, "N 2p": 18, "C 2p": 6, "H 1s": 1, "the rest": 10}, "shares_within_0.3_eV_of_the_conduction_band_bottom_percent": {"Cu 3d": 58, "O 2p": 18, "N 2p": 11, "C 2p": 3, "H 1s": 1, "the rest": 9}, "shares_of_the_highest_filled_state_percent": {"Cu 3d": 34, "O 2p": 33, "N 2p": 18, "C 2p": 6, "H 1s": 1, "the rest": 10}, "shares_of_the_lowest_empty_state_percent": {"Cu 3d": 58, "O 2p": 18, "N 2p": 11, "C 2p": 3, "H 1s": 1, "the rest": 10}, "other_spins_edge_below_the_valence_band_top_eV": 0.38, "other_spins_edge_above_the_conduction_band_bottom_eV": 0.93, "top_and_bottom_have_opposite_spins": true}, "structure": {"cell": {"a": 7.198, "b": 8.552, "c": 9.65, "alpha": 96.21, "beta": 93.51, "gamma": 107.32}, "sites": [["N", "2i", 0.2642, 0.1012, 0.9519], ["N", "2i", 0.4583, 0.8852, 0.1338], ["H", "2i", 0.1249, 0.6736, 0.9495], ["H", "2i", 0.1306, 0.4305, 0.2927], ["H", "2i", 0.1614, 0.5897, 0.1044], ["H", "2i", 0.1734, 0.828, 0.3621], ["H", "2i", 0.2309, 0.5115, 0.9446], ["H", "2i", 0.2652, 0.0827, 0.5381], ["H", "2i", 0.2872, 0.9111, 0.7953], ["H", "2i", 0.3667, 0.3001, 0.7442], ["H", "2i", 0.3624, 0.586, 0.7204], ["H", "2i", 0.3683, 0.3296, 0.0915], ["H", "2i", 0.3567, 0.9212, 0.1881], ["Cu", "1a", 0, 0, 0], ["C", "2i", 0.1327, 0.1187, 0.2745], ["C", "2i", 0.1912, 0.2438, 0.4021], ["C", "2i", 0.1845, 0.403, 0.3913], ["C", "2i", 0.2243, 0.6232, 0.0076], ["C", "2i", 0.2579, 0.2063, 0.5296], ["C", "2i", 0.2478, 0.5262, 0.5054], ["C", "2i", 0.2477, 0.6975, 0.4932], ["C", "2i", 0.3165, 0.3287, 0.6447], ["C", "2i", 0.3136, 0.4883, 0.6326], ["C", "2i", 0.3531, 0.0257, 0.8629], ["C", "2i", 0.4035, 0.2449, 0.0143], ["C", "2i", 0.4216, 0.7452, 0.0384], ["O", "2i", 0.0543, 0.1613, 0.1686], ["O", "2i", 0.1643, 0.9819, 0.2721], ["O", "2i", 0.174, 0.7129, 0.3677], ["O", "2i", 0.3088, 0.812, 0.5877]], "relaxed_in": "r²SCAN+rVV10", "starting_structure": "a measured one from the Crystallography Open Database"}, "ground_state": {"method": "r²SCAN+rVV10", "program": "our DFT code", "energy_above_hull_meV_per_atom": 179, "magnetic_order": "ferromagnetic", "kind_of_order_is_decided_in_this_method": false}, "notes_on_the_results": {"notes": ["What a shell has below the lowest energy that is counted, as in the 2s bands of N, O and F, is left out, so its count can be short. That limit may run through a band here, so the marks and centres of N 2p and H 1s may depend on it.", "The remaining notes are on the crystal's structure and ground state.", "The magnetic order is undecided, since the lowest states are too close to rank with confidence. The spins lie 7.2 Å or more apart and hardly couple, so they would be paramagnetic at all but the lowest temperatures."]}, "run_times": {"this_property": ["Our DFT code, r²SCAN+rVV10 single point with density of states (59 atoms, 36 k-points, 336-point k-mesh for the density of states, spin-polarised): 5.0 min on 16 vCPUs (AMD EPYC)."]}}